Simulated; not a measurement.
{"material": "amorphous SiO₂/largely crystalline HfO₂ with an oxide layer of 50% Ga and 50% Mo", "family": "dipole layers between amorphous silica and largely crystalline hafnia", "design": {"dopant": "Ga", "codopant": "Mo", "share": 50}, "added_cations_1e14_per_cm2": {"Ga": 3.63, "Mo": 3.63}, "method": "Learned potentials made this structure. NEP89 quenched the two films, and PET-MAD relaxed them, and then, with every mass set to 25 u, melted the middle of the stack at 5000 K, held it at 3200 K for 4.5 ps, cooled it to 1400 K in 9 ps and then to 100 K, and relaxed it. r²SCAN at 500 eV (PAW, Γ point, dipole correction) then relaxed it for up to 12 steps, towards 0.12 eV/Å. Atoms tagged 0 stayed where the potentials put them, and those tagged 2 moved as one body. The undoped stacks' and crystalline oxides' values were calculated beforehand in the DFT code, with the same PAW files. A threshold shift is the vacuum step of a blank, which is the same stack with a layer of HfO₂, less this stack's.", "check_against_measurements": "This method missed its check: for six elements, differences between mean shifts were 0.32 V off, where 0.25 was allowed and predicting no change gives 0.44. That supports a large change's direction, and not its size. The other quantities are unchecked. No measured shift was compared for Ga. No measured shift was compared for Mo.", "limits": "There is no silicon channel, gate metal or fixed charge, and the layer was put at the interface by hand. The potentials have no explicit long-range electrostatics. PET-MAD's energies favour large dipoles more than r²SCAN's do, so it probably exaggerates differences between layers. The slab's free faces can set its gap. The melt's height is fixed by an assumed volume for each oxide, which the added thickness mostly repeats.", "note": "This is one small glass. Its step scatters from glass to glass by 0.6 to 1.2 V, depending on the layer, so only the mean of many is a prediction. A state's shares are as the DFT code divides it among the atoms, and another division would give other shares.", "zero_of_the_shifts": "The blank only adds HfO₂ to HfO₂, which should shift nothing, yet its vacuum step lies 0.26 ± 0.05 V from that of the stack with no layer, for an unknown cause. So the zero of these shifts is unsure by about that much, and those from the blank were mostly more negative than the measured ones.", "threshold_shift_of_all_cells_V": {"mean": -0.004, "standard_error": 0.075, "cells": 128, "mean_from_the_stack_with_no_layer": 0.261}, "r2SCAN": {"vacuum_step_hafnia_less_silica_eV": -1.504, "slab_gap_eV": 2.288, "highest_filled_state_shares": {"O": 0.95, "Si": 0.03, "Hf": 0.01, "Mo": 0.0, "Ga": 0.0}, "lowest_empty_state_shares": {"O": 0.37, "Si": 0.0, "Hf": 0.03, "Mo": 0.59, "Ga": 0.01}, "threshold_shift_V": 0.588, "largest_force_left_eV_per_angstrom": 0.055, "dopants": {"Ga": {"effective_coordination_number": 4.18, "oxygen_bond_angstrom": 1.872, "share_of_its_oxygens_on_Si": 0.33, "share_of_its_oxygens_on_Hf": 0.4}, "Mo": {"effective_coordination_number": 3.84, "oxygen_bond_angstrom": 1.775, "share_of_its_oxygens_on_Si": 0.0, "share_of_its_oxygens_on_Hf": 0.44}}, "Si_O_Si_bridges": 45, "oxygens_on_one_Si": 6, "O_O_bonds": 0}, "structure_from_the_learned_potentials": {"cell_angstrom": [10.5, 10.5, 30.0], "elements": "O O O O O O O O O O Si O O Si O Si O Si Si Si O O Si O Si Si O O O O O O O O O Si Si Si Si O O O O Si Si Si Si O O O O O O Si O Si Si Si O Si Si O O O Si O O O O O O O O O Hf O O Hf O O O O Hf Hf O Hf Hf O O O O O O O Hf Hf Hf O O O Hf O O O O Hf O O O O O Hf Hf O O O O Hf O O O Hf Hf O O Hf Hf O O O Hf O Hf O O Hf Hf O Hf O Hf O O O O Mo O Mo Ga O O O O O O O O O Ga Ga Mo O O Mo O Ga O O O O", "tags": "11111101011001100110110011000111111010000000110010101101010001010100000021221212222211112112111112211221111222121222221121212211222221111121221111111111111111111111111111", "positions_angstrom": [[3.811, 7.005, 12.622], [3.522, 3.803, 16.815], [9.667, 10.037, 11.055], [1.428, 0.449, 9.92], [10.133, 5.466, 11.093], [0.093, 4.129, 13.293], [4.453, 9.65, 6.883], [9.223, 7.854, 12.565], [8.537, 1.467, 6.434], [7.932, 6.767, 10.772], [3.6, 5.466, 11.852], [7.376, 3.233, 5.121], [0.946, 4.693, 7.123], [3.631, 2.639, 12.486], [5.837, 0.248, 10.797], [6.876, 3.673, 9.044], [5.668, 2.308, 6.646], [5.752, 0.377, 12.432], [1.678, 2.0, 10.329], [7.638, 4.477, 6.162], [7.761, 4.412, 10.146], [6.97, 2.106, 9.458], [7.037, 1.801, 5.906], [3.736, 7.984, 8.942], [0.718, 2.576, 13.095], [10.449, 10.292, 9.657], [4.227, 7.091, 6.535], [0.634, 2.072, 6.714], [2.06, 8.692, 7.016], [1.166, 9.071, 12.326], [4.246, 4.174, 12.564], [4.209, 5.732, 10.4], [7.15, 0.501, 13.198], [0.585, 2.35, 11.487], [4.734, 6.378, 15.322], [10.15, 5.696, 7.147], [7.991, 6.851, 12.421], [1.544, 3.213, 7.452], [5.978, 0.838, 9.293], [6.539, 0.26, 5.529], [0.088, 8.867, 8.849], [5.784, 6.479, 8.512], [7.687, 3.846, 7.66], [4.573, 2.698, 7.772], [5.225, 7.994, 12.35], [4.809, 7.026, 9.65], [0.469, 8.68, 7.266], [9.09, 5.178, 6.021], [5.446, 7.977, 10.765], [5.279, 3.87, 8.687], [4.935, 9.479, 12.879], [10.352, 9.984, 6.491], [3.133, 2.298, 10.977], [10.042, 9.239, 12.458], [9.738, 0.863, 8.621], [0.598, 5.415, 12.368], [5.798, 6.813, 6.904], [8.857, 5.617, 10.108], [4.536, 1.378, 8.728], [9.944, 0.983, 7.021], [3.575, 8.362, 7.353], [6.544, 7.364, 12.987], [6.461, 5.6, 6.075], [2.31, 2.541, 13.446], [6.073, 9.755, 6.746], [4.795, 1.617, 12.856], [9.519, 5.755, 8.64], [6.605, 8.215, 6.594], [3.15, 3.108, 7.111], [6.627, 10.364, 8.162], [1.504, 2.949, 9.04], [10.481, 7.232, 6.749], [4.67, 1.434, 23.061], [9.612, 8.209, 20.481], [1.168, 8.155, 24.451], [1.166, 9.409, 22.868], [10.188, 1.809, 13.978], [6.417, 5.571, 23.351], [0.572, 10.488, 18.968], [1.17, 6.684, 23.063], [6.416, 4.196, 24.821], [8.164, 9.411, 22.868], [9.918, 5.572, 23.351], [4.67, 2.904, 24.453], [1.168, 5.213, 19.219], [1.177, 3.752, 20.691], [9.83, 1.507, 18.73], [9.974, 5.291, 21.217], [8.168, 6.687, 23.061], [2.726, 8.354, 14.927], [2.88, 2.8, 20.919], [1.171, 4.158, 22.871], [6.654, 8.279, 20.625], [6.371, 0.241, 21.188], [2.86, 6.383, 19.421], [1.015, 9.553, 20.6], [8.554, 0.813, 14.627], [2.92, 1.756, 24.879], [2.918, 4.197, 24.829], [2.932, 10.203, 21.045], [8.217, 4.016, 20.704], [9.913, 1.758, 24.878], [2.92, 7.008, 24.879], [6.329, 5.345, 21.238], [6.5, 2.866, 21.012], [6.225, 6.61, 19.678], [0.898, 6.513, 13.478], [6.417, 9.448, 24.826], [8.168, 1.439, 23.052], [4.668, 6.686, 23.059], [1.451, 7.727, 19.83], [9.916, 0.321, 23.352], [4.579, 3.82, 20.797], [6.417, 7.005, 24.878], [9.918, 7.007, 24.877], [4.674, 9.41, 22.866], [4.665, 4.159, 22.87], [2.918, 0.322, 23.351], [4.861, 8.784, 16.843], [9.908, 2.766, 20.578], [1.167, 1.434, 23.068], [4.777, 9.516, 20.597], [4.67, 8.155, 24.451], [8.177, 0.284, 19.208], [2.918, 9.448, 24.82], [8.168, 2.905, 24.447], [6.521, 1.569, 19.443], [2.865, 6.746, 17.391], [8.168, 4.163, 22.865], [6.422, 1.754, 24.876], [8.167, 8.156, 24.452], [9.916, 4.199, 24.822], [6.42, 0.319, 23.35], [2.988, 5.361, 21.184], [8.161, 5.664, 19.45], [10.101, 6.536, 19.553], [8.216, 9.572, 20.794], [4.726, 0.604, 15.548], [1.168, 2.907, 24.455], [0.903, 3.558, 15.848], [2.919, 5.569, 23.356], [9.913, 9.449, 24.823], [7.262, 10.103, 15.946], [4.671, 5.232, 19.12], [7.838, 2.795, 14.79], [3.81, 7.545, 16.11], [4.347, 7.72, 19.845], [1.964, 2.823, 16.948], [8.873, 4.227, 14.301], [9.504, 6.956, 17.639], [7.902, 7.086, 15.407], [2.045, 5.13, 11.689], [6.686, 4.484, 17.002], [8.048, 2.923, 18.888], [4.886, 2.73, 19.058], [9.184, 1.613, 16.811], [8.256, 5.441, 13.136], [9.914, 0.131, 21.321], [2.03, 7.894, 13.322], [5.084, 3.969, 17.68], [5.757, 0.058, 16.742], [2.201, 1.216, 16.468], [6.413, 1.729, 17.282], [8.037, 6.234, 16.831], [9.634, 9.886, 13.86], [7.902, 3.031, 16.735], [8.967, 4.687, 16.143], [5.307, 10.421, 18.798], [1.075, 2.712, 18.619], [6.627, 6.984, 17.754]]}, "structure_after_r2SCAN": {"cell_angstrom": [10.5, 10.5, 30.0], "elements": "O O O O O O O O O O Si O O Si O Si O Si Si Si O O Si O Si Si O O O O O O O O O Si Si Si Si O O O O Si Si Si Si O O O O O O Si O Si Si Si O Si Si O O O Si O O O O O O O O O Hf O O Hf O O O O Hf Hf O Hf Hf O O O O O O O Hf Hf Hf O O O Hf O O O O Hf O O O O O Hf Hf O O O O Hf O O O Hf Hf O O Hf Hf O O O Hf O Hf O O Hf Hf O Hf O Hf O O O O Mo O Mo Ga O O O O O O O O O Ga Ga Mo O O Mo O Ga O O O O", "tags": "11111101011001100110110011000111111010000000110010101101010001010100000021221212222211112112111112211221111222121222221121212211222221111121221111111111111111111111111111", "positions_angstrom": [[3.814, 7.072, 12.611], [3.557, 4.093, 16.79], [9.64, 10.096, 11.03], [1.435, 0.457, 9.923], [10.149, 5.525, 11.064], [0.128, 4.204, 13.24], [4.453, 9.65, 6.883], [9.179, 7.978, 12.58], [8.537, 1.467, 6.434], [7.95, 6.811, 10.767], [3.617, 5.525, 11.86], [7.376, 3.233, 5.121], [0.946, 4.693, 7.123], [3.636, 2.695, 12.478], [5.857, 0.265, 10.803], [6.876, 3.673, 9.044], [5.668, 2.308, 6.646], [5.767, 0.436, 12.429], [1.678, 2.01, 10.334], [7.638, 4.477, 6.162], [7.75, 4.441, 10.142], [6.972, 2.108, 9.453], [7.037, 1.801, 5.906], [3.736, 7.984, 8.942], [0.737, 2.645, 13.095], [10.454, 10.301, 9.647], [4.227, 7.091, 6.535], [0.634, 2.072, 6.714], [2.06, 8.692, 7.016], [1.135, 9.154, 12.31], [4.246, 4.229, 12.576], [4.26, 5.764, 10.423], [7.154, 0.63, 13.2], [0.59, 2.352, 11.502], [4.832, 6.672, 15.338], [10.15, 5.696, 7.147], [8.001, 6.918, 12.415], [1.544, 3.213, 7.452], [5.978, 0.838, 9.293], [6.539, 0.26, 5.529], [0.088, 8.867, 8.849], [5.784, 6.479, 8.512], [7.687, 3.846, 7.66], [4.573, 2.698, 7.772], [5.236, 8.042, 12.339], [4.83, 7.056, 9.653], [0.469, 8.68, 7.266], [9.09, 5.178, 6.021], [5.454, 8.037, 10.753], [5.279, 3.87, 8.687], [4.993, 9.526, 12.898], [10.352, 9.984, 6.491], [3.129, 2.346, 10.975], [10.016, 9.347, 12.45], [9.738, 0.863, 8.621], [0.618, 5.494, 12.331], [5.798, 6.813, 6.904], [8.851, 5.642, 10.105], [4.536, 1.378, 8.728], [9.944, 0.983, 7.021], [3.575, 8.362, 7.353], [6.531, 7.367, 12.968], [6.461, 5.6, 6.075], [2.325, 2.613, 13.446], [6.073, 9.755, 6.746], [4.79, 1.662, 12.836], [9.519, 5.755, 8.64], [6.605, 8.215, 6.594], [3.15, 3.108, 7.111], [6.627, 10.364, 8.162], [1.504, 2.949, 9.04], [10.481, 7.232, 6.749], [4.719, 1.798, 23.038], [9.662, 8.567, 20.42], [1.216, 8.519, 24.428], [1.214, 9.773, 22.845], [10.221, 1.953, 14.056], [6.465, 5.934, 23.328], [0.653, 10.834, 18.946], [1.219, 7.047, 23.04], [6.465, 4.56, 24.798], [8.212, 9.775, 22.845], [9.966, 5.936, 23.328], [4.718, 3.267, 24.43], [1.217, 5.564, 19.19], [1.217, 4.128, 20.678], [9.885, 1.834, 18.749], [10.027, 5.663, 21.19], [8.216, 7.05, 23.038], [2.734, 8.528, 14.862], [2.92, 3.176, 20.897], [1.219, 4.522, 22.848], [6.704, 8.628, 20.565], [6.413, 0.59, 21.173], [2.906, 6.741, 19.396], [1.065, 9.896, 20.574], [8.541, 0.964, 14.631], [2.968, 2.12, 24.856], [2.966, 4.561, 24.806], [2.98, 10.535, 21.035], [8.26, 4.371, 20.684], [9.961, 2.121, 24.855], [2.968, 7.371, 24.856], [6.362, 5.713, 21.209], [6.545, 3.22, 21.01], [6.273, 6.954, 19.627], [0.893, 6.596, 13.446], [6.466, 9.811, 24.803], [8.216, 1.803, 23.03], [4.716, 7.05, 23.036], [1.496, 8.078, 19.786], [9.964, 0.685, 23.329], [4.628, 4.184, 20.778], [6.465, 7.369, 24.855], [9.966, 7.371, 24.854], [4.722, 9.774, 22.843], [4.713, 4.522, 22.847], [2.966, 0.685, 23.328], [4.848, 9.103, 16.833], [9.955, 3.136, 20.574], [1.215, 1.798, 23.045], [4.822, 9.848, 20.586], [4.718, 8.519, 24.428], [8.216, 0.624, 19.207], [2.966, 9.812, 24.797], [8.216, 3.269, 24.424], [6.566, 1.912, 19.445], [2.912, 7.008, 17.353], [8.216, 4.527, 22.842], [6.471, 2.118, 24.853], [8.215, 8.52, 24.429], [9.964, 4.563, 24.799], [6.468, 0.682, 23.327], [3.038, 5.729, 21.161], [8.203, 6.002, 19.438], [10.151, 6.885, 19.504], [8.265, 9.91, 20.777], [4.747, 0.932, 15.561], [1.216, 3.271, 24.432], [0.925, 3.973, 15.795], [2.967, 5.933, 23.333], [9.961, 9.812, 24.8], [7.268, 10.367, 15.993], [4.716, 5.574, 19.085], [7.869, 2.953, 14.798], [3.85, 7.822, 16.08], [4.393, 8.063, 19.821], [1.954, 3.183, 16.89], [8.967, 4.34, 14.308], [9.553, 7.208, 17.579], [7.963, 7.304, 15.333], [2.064, 5.211, 11.66], [6.717, 4.768, 16.974], [8.085, 3.259, 18.886], [4.929, 3.068, 19.054], [9.236, 1.894, 16.855], [8.327, 5.532, 13.138], [9.963, 0.488, 21.291], [2.013, 7.982, 13.297], [5.109, 4.294, 17.661], [5.755, 0.366, 16.765], [2.128, 1.585, 16.372], [6.445, 2.033, 17.281], [8.08, 6.483, 16.775], [9.624, 10.051, 13.83], [7.928, 3.281, 16.734], [8.98, 4.9, 16.127], [5.323, 10.76, 18.793], [1.098, 3.074, 18.573], [6.69, 7.282, 17.696]]}, "run_times": ["melt and quench of 2 cells with the learned potential PET-MAD, 64 runs (170 atoms): 2,516 to 6,238 s each on 4 vCPUs (AMD EPYC, Intel Xeon).", "r²SCAN relaxation, 128 runs (170 atoms): 104 to 777 s each on 16 vCPUs (AMD EPYC, Intel Xeon).", "HSE06 single point, 4 runs (170 atoms): 717 to 987 s each on 16 vCPUs (AMD EPYC, Intel Xeon)."]}